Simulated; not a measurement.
{"formula": "AgIn5Se4S4", "space_group": "P-42m", "property": "relaxed structure and formation energy", "method": {"name": "r²SCAN+rVV10", "program": "dft", "known_error": "On compounds with a large volume per atom in our tests, it missed measured formation enthalpies by 0.06 eV per atom and volumes by 1.7% on average. Its competing phases and elements may have used one too. Put on one zero, their energies agreed within 0.13 meV per atom in nine of ten, but about one magnetic run in fifty ended in another state."}, "notes": ["A learned potential took the relaxation's first steps, and DFT finished it. No distortion of lower symmetry was looked for, except any that an order of spins or orbitals brings, so the crystal may be unstable against one.", "The hull is built from a list of measured and predicted phases of these elements, in the same method. Most of those were relaxed by a learned potential and then loosely by DFT, which in a few left the potential's cell as it was.", "In our tests the cohesive energies of 22 transition metals missed by 0.4 eV per atom on average, and a compound carries its elements' errors in proportion.", "A label such as In1 counts that element's sites, in the structure's order.", "The formation energy is relative to fcc Ag, fcc In, trigonal Se and orthorhombic S₈.", "Our list of phases has no other structure of this formula, so none was compared.", "r²SCAN+rVV10 puts Cu's and Ag's filled d levels too high, so such a compound's gap is typically 0.6 to 1.1 eV too narrow, and can close."], "caution": "Some of these results are doubtful; see the notes after them.", "structure": {"cell": {"a": 5.71, "c": 11.484}, "sites": [["Ag", "1a", 0, 0, 0], ["In", "1b", 0.5, 0.5, 0.5], ["In", "4m", 0, 0.5, 0.2566], ["Se", "4n", 0.2755, 0.2755, 0.1227], ["S", "4n", 0.2338, 0.2338, 0.6081]], "relaxed_in": "r²SCAN+rVV10", "before_relaxation": {"source": "a calculated one, made by putting other elements into a structure from the Materials Project or the Crystallography Open Database and relaxing it with the learned potential PET-OMat", "space_group": "P-42m", "cell": {"a": 5.806, "c": 11.868}, "sites": [["Ag", "1a", 0, 0, 0], ["In", "1b", 0.5, 0.5, 0.5], ["In", "4m", 0, 0.5, 0.2597], ["Se", "4n", 0.2681, 0.2681, 0.1282], ["S", "4n", 0.2383, 0.2383, 0.6084]]}}, "values": {"formation_energy_eV_per_atom": -0.643, "energy_above_hull_meV_per_atom": 37, "cohesive_energy_eV_per_atom": 3.47, "band_gap_eV": 0.64, "gap_is_direct": false, "least_direct_gap_eV": 0.83, "density_g_per_cm3": 4.99, "volume_Å3_per_atom": 26.75, "magnetic_order": "none", "dimensions_of_bonding": 3, "is_polar": false, "nearest_neighbours_Å": {"In–S": 2.48, "In–Se": 2.55, "Ag–Se": 2.63}, "neighbours": {"Ag": "4 Se at 2.63 Å [AgSe₄ tetrahedron, angles 107 to 115°]", "In1": "4 S at 2.48 Å [InS₄ tetrahedron, angles 104 to 120°]", "In2": "2 Se at 2.55 Å and 2 S at 2.55 Å [InSe₂S₂ tetrahedron, angles 105 to 113°]", "Se": "2 In at 2.55 Å and 1 Ag at 2.63 Å", "S": "3 In (1 at 2.48 and 2 at 2.55 Å)"}, "shortest_distances_of_other_pairs_Å": {"In–In": 4.0}, "lowest_mixture_of_other_formulas": [{"formula": "AgIn5S8", "space_group": "F-43m", "share_of_atoms": 0.5, "formation_energy_eV_per_atom": -0.731, "structure_is_from": "the Materials Project"}, {"formula": "AgIn5Se8", "space_group": "F-43m", "share_of_atoms": 0.5, "formation_energy_eV_per_atom": -0.63, "structure_is_by_analogy": true}], "energy_above_that_mixture_meV_per_atom": 37}, "notes_on_the_results": {"notes": ["With a gap as narrow as this crystal's, r²SCAN+rVV10 can put the wrong valley lowest, as it does in Ge.", "Through its 4 Se, Ag shares corners with 8 In. Through its 4 S, In1 shares corners with 8 In (In–S–In 105°). Through its 2 Se and 2 S, In2 shares corners with 2 Ag and 6 In (In–S/Se–In 105°).", "The AgIn₅Se₈ in the mixture lies 6 meV per atom below a measured form, which is in space group P-42m (COD 1509418).", "No moments survive from a start with parallel spins.", "The band gap is indirect, from A to Γ. The least direct gap lies at Γ."]}, "run_times": {"relaxation_and_ground_state": ["The learned potential PET-MAD, first guess at the structure, which DFT may not use (14 atoms): 10 s on 4 vCPUs (AMD EPYC).", "r²SCAN+rVV10 single point, 3 runs (14 atoms): from 19 s (32 k-points, spin-polarised) to 26 s (128 k-points) on 4 vCPUs (AMD EPYC), summing to 67 s.", "r²SCAN+rVV10 relaxation (14 atoms, 75 k-points, 5 steps): 12 s on 16 vCPUs (AMD EPYC).", "r²SCAN+rVV10 single point with band energies (14 atoms, 64 k-points, bands at 59 k-points): 15 s on 16 vCPUs (AMD EPYC).", "r²SCAN+rVV10 single point with band energies (14 atoms, 64 k-points, bands at 14 k-points): 26 s on 4 vCPUs (AMD EPYC).", "Together these used 14 vCPU-minutes."]}}